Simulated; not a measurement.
{"material": "amorphous Si₃₀Ge₂₉Se₂₂S₁₉", "family": "selector and phase-change alloys", "design": {"base": "Si", "second": "S", "second_percent": 19, "third": "Se", "third_percent": 22, "fourth": "Ge", "fourth_percent": 29}, "nominal_atomic_percent": {"Ge": 29.0, "S": 19.0, "Se": 22.0, "Si": 30.0}, "method": "One cell of this glass, which learned potentials quenched from the melt and DFT then relaxed. One cell's values scatter about the glass's. The melts were cooled under a load, which was chosen to bring six trial glasses near their measured densities. So fast a quench leaves more disorder than a real glass has, and the composition may really crystallise or unmix. The cells were relaxed in r²SCAN+rVV10 at one k-point, without spin, first by VASP and then more tightly by our DFT code, which moved this cell's atoms by up to 0.11 Å. The density, the neighbours, the spectrum and HSE06's levels are our DFT code's, of the cells as it left them. The moduli, the formation energy and any dielectric constant are VASP's, of the cells as VASP had left them. A cell counts as relaxed if no force is over 0.15 eV/Å. A learned potential proposes how the ions follow a strain or a field, and directions in which it slides are pinned. That can leave one cell's modulus a fifth too high. The moduli are Voigt's averages, an upper bound. Neighbours are counted within 0.4 Å of the sum of their covalent radii but not across four-membered rings, and their means are over the atoms. The mean bond length averages each kind of bond's median. The formation energy is from the elements' crystals and molecules, whose runs had their own cutoff and k-meshes, with no correction. The electrons' responses are plain r²SCAN's. The spectrum is our DFT code's, of independent electrons on a 2×2×2 mesh, with the empty bands raised by HSE06's shift. Tauc's line is fitted where α is 100,000 to 400,000 per cm. The index is at 1550 nm, from that spectrum alone. The index leaves out the defects' absorption, below the Tauc gap or under 0.25 eV in r²SCAN. From that cut up to the foot of the range of Tauc's fit, or to 0.2 eV above the cut if that is higher, ε₂ is capped by a curve of Tauc's form, (1 − cut/E)², which is scaled to meet the spectrum there, so that ε₂ falls to zero with no step. That shape is a choice. The cut, and the share of ε₂ that the cap keeps, are the whole glass's. A nearly gapless cell's index can be a fifth from the others'. In plain r²SCAN this cell's gap is 0.64 eV at Γ, but 0.42 eV on the spectrum's mesh, so a gap at Γ overstates its band gap.", "check_against_measurements": {"summary": "Against measurements on chalcogenide films and glasses, this method's mean error, and its root-mean-square error in a change, were: density 3% low and 4% (32 cases, and 1 with no value); Young's modulus 14% low and 20% (32 cases); index 7% high and 11% (18 cases); dielectric constant κ 4% high and 24% (8 cases, and 2 with no value); Tauc gap 22% low and 29% (27 cases). Over amorphous materials of all sorts, they were 1% high and 2% for 50 bond lengths, and 1% high and 13% for 53 coordination numbers. Between like materials the Tauc gap did no better than predicting no change. There were too few cases to judge dielectric constant κ. No formation energy or thermal conductivity was compared. The check didn't have the cap on the spectrum, or our DFT code's relaxation, spectra and levels, so the errors with those are untested.", "properties": {"density": {"bar": "met", "least_change_taken_as_resolved": "10%"}, "Young's modulus": {"bar": "missed, with an error in a change of 20%, against a bar of 13% and 44% for predicting no change", "least_change_taken_as_resolved": "22%"}, "refractive index": {"bar": "missed, with an error in a change of 11%, against a bar of 3.5% and 22% for predicting no change", "least_change_taken_as_resolved": "13%"}, "mean bond length": {"bar": "missed, with an error in a change of 2.7% among films, against a bar of 2% and 22% for predicting no change", "least_change_taken_as_resolved": "4%"}, "mean coordination number": {"bar": "missed, with an error in a change of 13% (15% among films), against a bar of 10% and 69% for predicting no change", "least_change_taken_as_resolved": "17%"}}, "failed": {"Tauc gap, between like materials": "an error in a change of 29%, against a bar of 9% and 24% for predicting no change"}}, "atoms_in_the_cell": {"Ge": 29, "S": 19, "Se": 22, "Si": 30}, "density_g_per_cm3": 3.62, "youngs_modulus_gpa": null, "mean_coordination": 3.18, "mean_bond_length_angstrom": 2.356, "formation_energy_ev_per_atom": -0.151, "static_dielectric_constant": 12.687, "refractive_index": 3.123, "tauc_gap_ev": 1.029, "bulk_modulus_gpa": null, "shear_modulus_gpa": null, "electronic_dielectric_constant": 9.485, "hse06_gap_between_levels_at_gamma_ev": 0.929, "failures": [], "structure_from_the_learned_potential": {"cubic_cell_side_angstrom": 13.485, "positions_angstrom": {"Ge": [[4.3, 0.138, 0.883], [7.065, 0.624, 11.087], [4.225, 10.653, 11.51], [0.387, 5.682, 8.086], [4.867, 8.205, 11.475], [7.62, 9.91, 9.48], [5.099, 9.917, 1.9], [8.079, 0.965, 1.096], [10.592, 4.116, 9.561], [1.603, 5.016, 2.425], [4.883, 10.975, 4.102], [0.864, 11.407, 3.012], [3.776, 7.009, 13.324], [0.099, 5.728, 10.593], [10.741, 1.3, 5.958], [6.409, 11.088, 6.077], [7.522, 2.563, 9.413], [12.235, 7.12, 4.598], [6.076, 1.493, 13.265], [2.637, 7.08, 3.337], [8.962, 1.202, 7.752], [12.77, 5.143, 5.889], [13.19, 1.153, 6.457], [13.251, 1.73, 4.007], [8.079, 12.615, 2.671], [1.358, 7.765, 0.118], [6.155, 11.746, 10.326], [0.948, 1.639, 12.452], [0.156, 2.477, 8.631]], "S": [[9.267, 6.597, 8.232], [11.641, 8.579, 13.368], [8.185, 6.625, 4.901], [6.116, 3.806, 13.211], [7.265, 11.011, 12.906], [8.262, 3.84, 3.228], [6.018, 7.557, 7.279], [3.4, 0.65, 9.487], [5.896, 6.197, 2.676], [7.373, 1.022, 6.099], [11.678, 11.224, 2.033], [5.487, 12.257, 7.93], [11.74, 2.391, 10.66], [3.083, 3.895, 11.535], [8.632, 7.551, 12.12], [0.683, 7.909, 11.232], [11.414, 5.914, 11.272], [3.758, 7.401, 9.648], [0.475, 5.315, 0.408]], "Se": [[2.226, 4.069, 7.946], [0.475, 8.259, 3.46], [8.601, 3.984, 10.945], [10.121, 12.873, 9.098], [0.096, 12.248, 6.318], [0.498, 12.088, 10.296], [10.134, 12.037, 5.515], [1.629, 10.907, 0.596], [6.189, 4.265, 8.223], [8.839, 8.968, 1.994], [10.598, 4.12, 6.04], [11.087, 6.065, 2.783], [3.367, 3.46, 1.725], [10.633, 3.631, 0.383], [0.909, 8.017, 7.667], [11.274, 9.322, 9.811], [2.731, 10.516, 4.978], [11.076, 8.798, 5.822], [12.583, 0.457, 13.401], [3.37, 6.155, 5.431], [4.915, 13.36, 3.395], [4.154, 2.469, 5.45]], "Si": [[3.337, 12.335, 8.285], [10.924, 1.762, 12.522], [10.358, 10.093, 0.705], [7.335, 10.607, 1.558], [7.123, 7.831, 10.568], [3.853, 11.296, 0.337], [9.616, 10.891, 10.19], [0.595, 3.898, 4.31], [1.326, 0.779, 10.116], [2.347, 12.493, 6.149], [7.928, 12.7, 5.115], [10.949, 1.31, 3.515], [9.135, 7.782, 6.423], [10.651, 7.965, 11.536], [4.176, 4.622, 13.236], [2.525, 4.057, 5.628], [2.31, 1.426, 1.0], [4.639, 7.566, 1.95], [9.369, 11.47, 12.49], [1.998, 8.543, 9.57], [9.097, 0.314, 12.504], [7.405, 9.195, 7.188], [10.396, 12.523, 3.199], [9.567, 5.18, 4.2], [3.019, 0.664, 4.569], [2.416, 10.864, 9.906], [7.149, 6.341, 8.689], [9.546, 2.55, 2.076], [1.39, 0.454, 2.913], [1.031, 4.058, 12.186]]}}, "structure_relaxed_by_dft": {"cubic_cell_side_angstrom": 13.442, "positions_angstrom": {"Ge": [[4.389, 0.161, 0.797], [7.227, 0.725, 10.895], [4.296, 10.696, 11.418], [0.158, 5.694, 8.137], [4.843, 8.249, 11.444], [7.645, 9.934, 9.497], [5.145, 9.857, 1.932], [8.082, 0.916, 1.074], [10.484, 4.046, 9.561], [1.499, 4.966, 2.349], [4.964, 11.019, 4.071], [0.94, 11.468, 3.086], [3.746, 7.042, 13.268], [0.203, 5.902, 10.685], [10.728, 1.009, 5.991], [6.507, 11.087, 6.036], [7.174, 2.765, 9.045], [12.163, 7.075, 4.518], [6.151, 1.513, 13.101], [2.498, 7.009, 3.282], [9.04, 1.168, 7.875], [12.702, 5.145, 5.831], [13.176, 1.022, 6.43], [13.252, 1.699, 4.022], [8.129, 12.506, 2.639], [1.383, 7.992, 0.104], [6.228, 11.812, 10.246], [0.981, 1.604, 12.425], [0.128, 2.424, 8.522]], "S": [[8.972, 6.392, 8.139], [11.562, 8.357, 13.359], [8.029, 6.628, 4.815], [6.09, 3.843, 13.178], [7.312, 10.82, 12.883], [8.198, 3.811, 3.114], [5.809, 7.835, 7.319], [3.437, 0.769, 9.412], [5.694, 6.041, 2.745], [7.512, 1.035, 6.045], [11.729, 11.033, 2.049], [5.568, 12.326, 7.896], [11.654, 2.273, 10.601], [3.041, 3.835, 11.534], [8.498, 7.416, 12.123], [0.709, 8.665, 11.42], [11.394, 5.743, 11.315], [3.587, 7.295, 9.781], [0.422, 5.296, 0.38]], "Se": [[2.103, 4.068, 7.923], [0.438, 8.339, 3.524], [8.403, 3.909, 10.794], [10.365, 12.497, 8.923], [0.223, 12.083, 6.299], [0.572, 12.078, 10.229], [10.222, 11.939, 5.447], [1.714, 10.848, 0.699], [5.569, 4.641, 8.441], [8.846, 8.852, 2.064], [10.525, 4.118, 5.906], [10.957, 6.099, 2.702], [3.375, 3.494, 1.731], [10.632, 3.511, 0.36], [0.797, 8.053, 7.762], [11.141, 8.989, 9.758], [2.795, 10.535, 4.884], [10.996, 8.642, 5.887], [12.606, 0.297, 13.328], [3.197, 6.241, 5.454], [5.02, 13.408, 3.373], [4.201, 2.573, 5.444]], "Si": [[3.427, 12.391, 8.241], [10.941, 1.631, 12.482], [10.373, 9.937, 0.731], [7.379, 10.493, 1.566], [7.063, 7.865, 10.551], [3.922, 11.262, 0.331], [9.721, 10.744, 10.179], [0.575, 3.883, 4.287], [1.358, 0.818, 10.065], [2.441, 12.488, 6.106], [8.003, 12.681, 5.075], [10.959, 1.291, 3.556], [9.012, 7.665, 6.399], [10.538, 7.72, 11.542], [4.134, 4.62, 13.179], [2.495, 4.086, 5.635], [2.388, 1.445, 0.967], [4.562, 7.507, 1.988], [9.404, 11.312, 12.476], [1.943, 8.608, 9.651], [9.109, 0.189, 12.465], [7.421, 9.225, 7.209], [10.476, 12.443, 3.107], [9.457, 5.185, 4.138], [3.133, 0.738, 4.559], [2.503, 10.895, 9.802], [6.845, 6.465, 8.666], [9.543, 2.494, 2.084], [1.503, 0.51, 2.921], [0.908, 3.99, 12.112]]}}, "structure_as_vasp_had_left_it": {"cubic_cell_side_angstrom": 13.442, "positions_angstrom": {"Ge": [[4.392, 0.17, 0.791], [7.238, 0.729, 10.875], [4.298, 10.709, 11.414], [0.189, 5.702, 8.158], [4.84, 8.259, 11.454], [7.65, 9.928, 9.496], [5.154, 9.854, 1.93], [8.086, 0.91, 1.063], [10.481, 4.047, 9.556], [1.481, 4.978, 2.349], [4.976, 11.029, 4.065], [0.938, 11.478, 3.097], [3.728, 7.054, 13.272], [0.19, 5.912, 10.706], [10.726, 1.006, 6.001], [6.516, 11.076, 6.035], [7.174, 2.781, 9.037], [12.164, 7.077, 4.544], [6.158, 1.526, 13.089], [2.477, 7.029, 3.283], [9.028, 1.124, 7.896], [12.707, 5.146, 5.861], [13.18, 1.028, 6.436], [13.251, 1.704, 4.027], [8.138, 12.496, 2.628], [1.363, 8.024, 0.092], [6.237, 11.815, 10.245], [0.985, 1.61, 12.413], [0.125, 2.44, 8.523]], "S": [[8.928, 6.336, 8.123], [11.556, 8.339, 13.354], [8.032, 6.611, 4.796], [6.082, 3.86, 13.18], [7.326, 10.793, 12.873], [8.212, 3.799, 3.11], [5.783, 7.818, 7.337], [3.442, 0.808, 9.373], [5.651, 6.029, 2.767], [7.53, 1.015, 6.021], [11.744, 11.041, 2.022], [5.586, 12.339, 7.891], [11.647, 2.255, 10.58], [3.032, 3.851, 11.535], [8.483, 7.389, 12.131], [0.726, 8.774, 11.424], [11.378, 5.717, 11.322], [3.564, 7.298, 9.805], [0.403, 5.297, 0.375]], "Se": [[2.124, 4.074, 7.928], [0.42, 8.365, 3.541], [8.403, 3.904, 10.804], [10.404, 12.461, 8.916], [0.24, 12.088, 6.303], [0.588, 12.1, 10.214], [10.241, 11.921, 5.432], [1.721, 10.863, 0.704], [5.519, 4.641, 8.541], [8.864, 8.847, 2.066], [10.526, 4.111, 5.928], [10.987, 6.071, 2.721], [3.365, 3.508, 1.732], [10.639, 3.494, 0.348], [0.805, 8.064, 7.769], [11.12, 8.936, 9.752], [2.805, 10.548, 4.886], [10.972, 8.625, 5.916], [12.615, 0.288, 13.311], [3.15, 6.266, 5.469], [5.028, 13.425, 3.358], [4.212, 2.595, 5.424]], "Si": [[3.447, 12.416, 8.23], [10.946, 1.616, 12.466], [10.385, 9.931, 0.723], [7.393, 10.481, 1.556], [7.06, 7.862, 10.56], [3.928, 11.267, 0.33], [9.739, 10.723, 10.172], [0.572, 3.89, 4.3], [1.369, 0.837, 10.048], [2.455, 12.506, 6.102], [8.022, 12.66, 5.068], [10.959, 1.283, 3.558], [8.986, 7.635, 6.403], [10.52, 7.692, 11.549], [4.126, 4.63, 13.181], [2.497, 4.096, 5.638], [2.386, 1.457, 0.965], [4.548, 7.509, 1.997], [9.413, 11.299, 12.466], [1.943, 8.636, 9.657], [9.113, 0.176, 12.452], [7.4, 9.197, 7.211], [10.49, 12.436, 3.095], [9.468, 5.166, 4.143], [3.141, 0.753, 4.548], [2.518, 10.919, 9.782], [6.821, 6.457, 8.689], [9.553, 2.483, 2.079], [1.505, 0.521, 2.919], [0.902, 3.999, 12.111]]}}, "notes_on_the_results": {"why_null": "Values of youngs_modulus_gpa, bulk_modulus_gpa and shear_modulus_gpa that aren't known to be sound are left out."}, "run_times": ["melt and quench on a learned NEP in LAMMPS, and an anneal on PET-MAD-S 1.6, 6 runs (100 atoms): 1,184 to 1,233 s each on 4 vCPUs (AMD EPYC).", "r²SCAN+rVV10 relaxation in our DFT code, 6 runs (100 atoms): 53 to 90 s each on 8 vCPUs (AMD EPYC).", "r²SCAN optical spectrum and HSE06 levels in our DFT code, 6 runs (100 atoms): 76 to 136 s each on 16 vCPUs (AMD EPYC)."]}